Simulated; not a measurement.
{"formula": "HfFe2Pd8", "space_group": "C2/m", "property": "band gap", "method": {"name": "HSE06, without phonons or spin–orbit coupling", "program": "dft", "known_error": "In our tests HSE06 closed several narrow gaps, of up to 0.3 eV, and an optical one of 0.75 eV. A zero can also be false where the real crystal has a lower symmetry."}, "notes": ["The remaining notes are on the crystal's structure and ground state.", "r²SCAN puts the magnetic metals Cr, Fe and Co too low in energy beside many of their compounds, so one that has been made can seem unstable, most of all where that element is among its competing phases.", "r²SCAN can give a metal moments that are too large, or that the real one lacks, and can choose the wrong order."], "values": {"band_gap_eV": 0.0}, "structure": {"cell": {"a": 13.867, "b": 3.981, "c": 6.258, "beta": 107.85}, "sites": [["Hf", "2a", 0, 0, 0], ["Fe", "4i", 0.2776, 0, 0.3493], ["Pd", "4i", 0.1037, 0, 0.4616], ["Pd", "4i", 0.1819, 0, 0.9204], ["Pd", "4i", 0.3554, 0, 0.7998], ["Pd", "4i", 0.4563, 0, 0.2724]], "relaxed_in": "r²SCAN", "starting_structure": "a calculated one from the Alexandria database"}, "ground_state": {"method": "r²SCAN", "program": "dft", "energy_above_hull_meV_per_atom": 49, "band_gap_eV": 0.0, "band_gap_with_spin_orbit_eV": 0.0, "magnetic_order": "ferromagnetic"}, "notes_on_the_results": {"notes": ["Neither spin has a gap at the Fermi level in HSE06."]}, "run_times": {"this_property": ["HSE06 single point with band energies (11 atoms, 135 k-points, bands at 16 k-points, spin-polarised): 2.1 min on 16 vCPUs (AMD EPYC).", "HSE06 single point (11 atoms, 135 k-points, spin-polarised): 76 s on 16 vCPUs (AMD EPYC).", "Together these used 54 vCPU-minutes."]}}